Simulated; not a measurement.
{"formula": "AcInO2Se", "space_group": "P2_1/m", "property": "orbital make-up of the electronic states", "method": {"name": "r²SCAN, with Löwdin's projections of the states", "program": "our DFT code", "known_error": "In our tests on 61 crystals, our DFT code and VASP agreed within 0.05 eV on a centre and 1 point on a share nine times in ten, but another choice of orbitals often changes a share by 10 to 60% of itself, and typically moves a centre by 0.1 eV, or by 0.3 for an early metal's d and 0.7 for a metal's p."}, "notes": ["Our DFT code projects the states on free atoms' orbitals, made orthogonal by Löwdin's method, and our own script averages over energy, so counts and shares are approximate.", "A shell's centre is the mean energy of the middle 80% of its filled states, over all its element's atoms, and its marks are the means around their 10% and 90% points. Its count includes its share of the bonds, so a formally empty shell has one too.", "What a shell has below the lowest energy that is counted, as in the 2s bands of N, O and F, is left out, so its count can be short.", "Energies are from the valence-band top, and states are counted down to −12 eV, or −17 for In 5s. A shell may have gaps between its marks, so its centre is a mean and needn't be a level. Weight in a distant band can pull a mark far out, and the centre too.", "The shares of the highest filled and the lowest empty state are means over any states that are degenerate with them. Those within 0.3 eV can differ, since a flatter band nearby can outweigh that state.", "The d shell of Ac is wide enough to take in part of the neighbours' states, so its weight in the filled states can be too high.", "The f shell of Ac is empty in the free atom, so its count is mixed in from other states, and its weight in the filled states depends much on the projection.", "These states are calculated without spin–orbit coupling, which would split In 5p and Se 4p.", "The remaining notes are on the crystal's structure and ground state.", "The gap of an oxide of Zn, Cd, In or tetravalent Sn in r²SCAN is often half the real one."], "caution": "Some of these results are doubtful; see the notes after them.", "structure": {"cell": {"a": 6.812, "b": 4.307, "c": 7.854, "beta": 93.58}, "sites": [["In", "2e", 0.1014, 0.25, 0.1403], ["Ac", "2e", 0.2182, 0.25, 0.6195], ["O", "2e", 0.0112, 0.25, 0.8805], ["O", "2e", 0.9572, 0.25, 0.3742], ["Se", "2e", 0.4527, 0.25, 0.2624]], "relaxed_in": "r²SCAN", "starting_structure": "a calculated one from the Alexandria database"}, "values": {"filled_shells": {"In 5s": {"electrons_per_atom": 0.7, "centre_eV": -5.2, "lower_mark_eV": -8.4, "upper_mark_eV": -3.2}, "In 5p": {"electrons_per_atom": 0.9, "centre_eV": -3.43, "lower_mark_eV": -8.9, "upper_mark_eV": -1.4}, "Ac 6d": {"electrons_per_atom": 1.2, "centre_eV": -2.69, "lower_mark_eV": -6.9, "upper_mark_eV": -0.7}, "Ac 5f": {"electrons_per_atom": 0.4, "centre_eV": -2.33, "lower_mark_eV": -7.0, "upper_mark_eV": -0.5}, "O 2p": {"electrons_per_atom": 4.8, "centre_eV": -2.68, "lower_mark_eV": -4.7, "upper_mark_eV": -1.4}, "Se 4p": {"electrons_per_atom": 4.6, "centre_eV": -1.04, "lower_mark_eV": -2.8, "upper_mark_eV": -0.3}}, "shares_within_0.3_eV_of_the_valence_band_top_percent": {"Se 4p": 82, "O 2p": 6, "Ac 6d": 5, "Ac 5f": 4, "In 5p": 1, "the rest": 2}, "shares_within_0.3_eV_of_the_conduction_band_bottom_percent": {"In 5s": 30, "O 2p": 10, "Se 4p": 9, "Ac 5f": 2, "In 5p": 2, "Ac 6d": 2, "the rest": 45}, "shares_of_the_highest_filled_state_percent": {"Se 4p": 84, "Ac 6d": 5, "O 2p": 5, "Ac 5f": 4, "the rest": 2}, "shares_of_the_lowest_empty_state_percent": {"In 5s": 29, "O 2p": 9, "Se 4p": 7, "Ac 5f": 2, "In 5p": 1, "Ac 6d": 1, "the rest": 52}}, "ground_state": {"method": "r²SCAN", "program": "our DFT code", "energy_above_hull_meV_per_atom": 55, "magnetic_order": "none"}, "notes_on_the_results": {"notes": ["The rest of the states lies in shells that aren't named, such as most elements' outer s, or in no orbital, as between the atoms. At the conduction-band bottom it is so large that the named shells are a poor description. Most metals' empty p shells aren't projected on, so their neighbours' counts and shares take in part of that weight."]}, "run_times": {"this_property": ["Our DFT code, r²SCAN single point with density of states (10 atoms, 96 k-points, 728-point k-mesh for the density of states): 16 s on 16 vCPUs (AMD EPYC)."]}}